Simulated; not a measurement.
{"formula": "MgCu2", "space_group": "Fd-3m", "property": "the elastic constants, and the bulk, shear and Young's moduli", "method": {"name": "small strains, starting from the crystal as relaxed in PBE+D3", "program": "our DFT code", "run_in": "PBE+D3", "as_run": ["The strained cells have a Gaussian smearing of 0.1 eV, on a k-mesh whose supercell is about 100 Å across.", "Our DFT code strained the relaxed crystal, in PBE+D3."], "in_general": "The cell is strained slightly along each independent direction, its atoms are relaxed, and the elastic constants are read from the stresses, in the ground state's own method and magnetic order. The moduli are Hill's means for a dense polycrystal at 0 K. They say how a perfect crystal gives at first, and nothing of when it yields or breaks. Our DFT code, VASP or ABINIT gives the forces and stresses, and our own scripts fit the constants to them. Outside our DFT code they also relax the atoms, and they correct VASP's stress for its cutoff."}, "notes": ["Our DFT code strained the relaxed crystal, in PBE+D3."], "structure": {"origin_choice": 2, "cell": {"a": 6.91}, "sites": [["Mg", "8a", 0.125, 0.125, 0.125], ["Cu", "16d", 0.5, 0.5, 0.5]], "relaxed_in": "PBE+D3", "starting_structure": "a measured one from the Crystallography Open Database"}, "values": {"bulk_modulus_in_GPa": 107, "shear_modulus_in_GPa": 45, "Young's_modulus_in_GPa": 120}, "notes_on_the_results": {"notes": ["Elastic constants in GPa (atoms relaxed under strains of about 2%): C₁₁ = 153, C₁₂ = 84.4, C₄₄ = 54.7.", "A polycrystal, by Hill's mean: bulk modulus 107 GPa, shear modulus 45.5 GPa, Young's modulus 120 GPa, Poisson's ratio 0.31.", "The strained cells have a Gaussian smearing of 0.1 eV, on a k-mesh whose supercell is about 100 Å across. A Gaussian smearing of 0.1 eV, as here, can hide a softness that comes from flat bands at the Fermi level, and this calculation tests neither that width nor its k-mesh."]}, "run_times": {"this_calculation": ["Our DFT code, PBE+D3 relaxation in a fixed cell for the elastic constants, 2 runs (6 atoms, 21×21×21 k-mesh): 1.8 min (2 steps) and 2.7 min (3 steps) on 16 vCPUs (Intel Xeon)."]}}